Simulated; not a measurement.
{"step": "Al(Me-amd)(CH3)2* → Al(CH3)2* + Me-amd*", "abbreviations": {"Me-amd": "N,N'-dimethylacetamidinate, C4H9N2"}, "face": "RhAl(110)", "about": "Part of a network of reactions for the thermal atomic layer deposition of RhAl on itself. The slab was cut from the crystal at rev-vdW-DF2's lattice (a = 2.990 Å), and is 6.4 Å thick, with its lowest 50% of atoms held and Al and Rh outermost. In rev-vdW-DF2 it had the lowest surface energy of 8 endings of 5 low-index faces that aren't polar, each in its smallest cell, at chemical potentials midway between those of the film's equilibria with its two neighbouring solids. In rev-vdW-DF2's tests of this slab with Cl, CO and an adatom, a finer k-mesh than the energies' moved an energy of adsorption by up to 0.04 eV (2.3%), a wider cell (where the site was the same) by 0.009 eV (0.5%), and more held layers by 0.06 eV (3.7%), where the percentages are of those energies' mean size.", "method": "Plane-wave PAW DFT in our DFT code. rev-vdW-DF2 made the structures and vibrations, from starts that learned potentials proposed, and r²SCAN+rVV10, optB88-vdW and RPBE are single points on those structures. optB88-vdW is close kin to rev-vdW-DF2, so their agreement shows little, and RPBE has no dispersion, so it binds large fragments too weakly. A star marks what is adsorbed. Each fragment is alone in its cell on a clean face, where a film that grows is crowded and rough. Energies are electronic, with no zero-point energy unless they say so. The slab is Al32Rh32, with its lowest 32 atoms held, in a cell of 1.01 nm² by 25 Å, with a dipole correction. Its k-mesh is 2×2 shifted for structures and 3×3 for energies, which are extrapolated from a Gaussian smearing of 0.2 eV. Each energy had a search for lower electronic states. rev-vdW-DF2's also tested for a magnet, and the other methods have spin only where it found one. Wavenumbers are with the slab held still, so by the reduced mass the stretch of a bond to one of its atoms is too low, by up to about half where that atom is much the lighter. Reactants and products are each at their lowest found, and apart, from runs that aren't among those timed here. Free molecules and solids were relaxed in rev-vdW-DF2 too, in cells and meshes of their own, and each method has one cutoff for them and the slab. Atoms count as bonded within 1.22 times the sum of their covalent radii plus 0.1 Å, and hollows of different stacking aren't told apart.", "search": "The learned potential PET-MAD began 32 scans, and refined the lowest, which it also tried at 24 other places. Another learned potential climbed from 32 copies of the lowest tops. DFT tried 3 of the lowest paths, and a lower one may exist. Moves between sites and conformers are taken to be faster than the step. One calculator jumped between all these structures, which is the likely cause of any warning on its trajectory's energy.", "known_errors": ["Against 15 barriers of small molecules on Ru, Rh, Ir and NiAl, derived from measurements (three are those of functionals that match molecular beams, one of them RPBE), the mean absolute error was 0.41 eV (46% of the mean size) in rev-vdW-DF2, 0.50 (55%) in r²SCAN+rVV10, 0.35 (39%) in optB88-vdW and 0.16 (18%) in RPBE. On average rev-vdW-DF2 put the 7 from the gas 0.56 eV (77%) too low, the 5 splittings on the surface 0.29 eV (31%) too low and the 3 recombinations 0.28 eV (22%) too high. In rev-vdW-DF2, 29 differences between them of over 0.2 eV (0.87 on average) were 58% off, and 86% had the right sign. So rev-vdW-DF2 missed our pass mark (0.2 eV and 25%, with differences under 50% off and 85% right in sign). RPBE met it. Trends between faces are barely tested. No measured case had a halogen, a precursor or a large ligand, or was on Mo or a silicide.", "In all 26 whole reactions that were checked against tabulated enthalpies (of metal halides, carbonyls and RuO₄), all four methods put the way from the gaseous precursor to the film too far uphill, by a mean 1.6 to 1.9 eV a molecule (47% to 57% of the mean size). Their spread doesn't show this error, and how it's shared among the steps is unknown.", "A random 162 steps were searched again on PET-MAD alone, about three times as hard and from another seed. In rev-vdW-DF2 its top was over 0.1 eV lower (about 14% of a typical barrier) in 24, and that much higher in 11. Only 10 of the lower ones were converged saddles that lead to the products, and those were at most 0.5 eV lower.", "As a test of the program alone, VASP made r²SCAN+rVV10 single points on the same structures for 1099 steps of smaller fragments without spin. Its barriers differed from our DFT code's by a mean 0.004 eV (0.6% of their mean size), and by at most 0.03."], "outcome": "On the lowest proposed path DFT couldn't converge this step's saddle, so the barrier is only an estimate, which may be too high or too low. The top is no stationary point: DFT relaxed it with its reacting coordinates held where PET-MAD's path was highest, and with springs on any other bond within the adsorbate that was about to part. ", "reaction_energy_eV": {"rev-vdW-DF2": 0.12, "r²SCAN+rVV10": 0.03, "optB88-vdW": 0.25, "RPBE": -0.09, "range": "0.34 eV, 278% of their mean size (0.22 eV without RPBE)", "signs": "differ, but only by RPBE's"}, "in_rev-vdW-DF2": {"apart": {"Al(Me-amd)(CH3)2*": "Al to 1 Al and 2 Rh; N to 1 Al; N to 1 Rh", "Al(CH3)2*": "Al to 2 Al and 2 Rh; C to 1 Rh", "Me-amd*": "N to 1 Al; N to 1 Rh"}, "at_the_top": {"bonds_to_the_slab_Å": {"Al1–Rh(s)": [2.46], "N14–Al(s)": [2.0], "N20–Al(s)": [2.23], "N20–Rh(s)": [2.33]}, "own_bonds_Å": {"Al1–C2": 2.0, "Al1–C6": 1.99, "C10–N14": 1.48, "N14–C15": 1.34, "C15–C16": 1.5, "C15–N20": 1.35, "N20–C21": 1.48}, "bader_charge_e": -0.23, "bader_charges_e": {"Al1": 2.1, "C2": -0.69, "C6": -0.69, "C10": 0.29, "N14": -1.38, "C15": 0.97, "C16": 0.01, "N20": -1.22, "C21": 0.3}, "work_function_eV": {"clean": 5.05, "with_it": 3.96}, "d_band_centre_of_the_bonded_atoms_when_clean_eV": -1.61, "largest_move_of_a_slab_atom_Å": 0.13, "wavenumbers_cm-1": "54i 46 57 93 97 107 118 137 145 154 164 176 196 205 214 231 245 265 275 324 364 438 520 540 550 555 594 599 629 641 706 802 934 999 1011 1069 1080 1086 1108 1122 1152 1170 1335 1353 1361 1376 1388 1391 1395 1398 1406 1413 1419 1421 1432 1451 1477 2769 2847 2889 2905 2926 2936 2951 2955 2967 2982 2984 2999 3006 3019 3077"}}, "notes": ["In RPBE the reactant lies above the free molecule at this structure, so that method's rates here mean little.", "No barrier was sought between the gas and its adsorbed state.", "In optB88-vdW the top lies below the reactants or the products, so the barrier is only the rise to the higher of those."], "run_times": ["a search for a fragment's poses with the learned potential PET-MAD (88 atoms): 772 s on 16 vCPUs (AMD EPYC).", "a search for a step's saddles with the learned potential PET-MAD (88 atoms): 887 s on 16 vCPUs (AMD EPYC).", "rev-vdW-DF2 search for a saddle and its ends in our DFT code, with the learned potential PET-MAD choosing the steps, 2 runs (88 atoms): 209 to 1,431 s each on 16 vCPUs (AMD EPYC, Intel Xeon).", "rev-vdW-DF2 relaxation of a slab in our DFT code (64 atoms): 21 s on 16 vCPUs (AMD EPYC).", "rev-vdW-DF2 single point on a slab in our DFT code, with a search for lower electronic states, 3 runs (64 to 88 atoms): 12 to 183 s each on 16 vCPUs (AMD EPYC).", "r²SCAN+rVV10 single point on a slab in our DFT code, with a search for lower electronic states, 2 runs (64 to 88 atoms): 72 to 153 s each on 16 vCPUs (AMD EPYC, Intel Xeon).", "optB88-vdW single point on a slab in our DFT code, with a search for lower electronic states, 2 runs (64 to 88 atoms): 21 to 38 s each on 16 vCPUs (AMD EPYC).", "RPBE single point on a slab in our DFT code, with a search for lower electronic states, 2 runs (64 to 88 atoms): 18 to 115 s each on 16 vCPUs (AMD EPYC, Intel Xeon).", "searches for saddles and their ends with a learned potential, and not DFT (88 atoms): 8 s on one shared H100.", "rev-vdW-DF2 force constants of an adsorbate by finite differences in our DFT code, 4 runs (88 atoms): 391 to 1,145 s each on 16 vCPUs (AMD EPYC, Intel Xeon)."]}